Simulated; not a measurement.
{"formula": "Zn3In2F8", "space_group": "C2/m", "property": "lattice thermal conductivity", "of": {"temperature_K": 300}, "method": {"name": "the phonons' Boltzmann equation with three-phonon, four-phonon and isotope scattering, and wave-like tunnelling between branches, on forces from r²SCAN+rVV10", "program": "The DFT code, phono3py 4.13 and FourPhonon 1.3, with our own scripts for the force constants", "known_error": "In our test of r²SCAN+rVV10 near 300 K on 14 crystals of layers or chains, and none of molecules, it was typically a factor of 1.4 from the measured value, and mostly too high."}, "notes": ["The crystal is taken as perfectly ordered, and any mixing of its elements on one kind of site, as in a solid solution, would usually lower the conductivity, and greatly if their masses differ widely.", "The conductivity is a mean over directions, for the perfect lattice as it is at 0 K, whether or not that survives to this temperature.", "The force constants were fitted to the forces in 108 randomly displaced supercells, with Born charges found by perturbation theory with r²SCAN.", "The strongest bonds set the cubic forces' share, which says little of a loosely held atom.", "The carriers' medians are weighted by the heat that each mode carries, and that of the free path needn't be the product of the other two. These medians follow whichever modes still carry the heat, so more scattering can raise them.", "Branches are counted from the lowest at each wavevector.", "The phonons' mesh has 594 wavevectors, and a listed mode's share of the heat is that of all its equivalent wavevectors together. The modes nearest Γ also stand for the longer waves that the mesh misses, so their shares, and those of the lowest frequencies, depend on the mesh.", "Tunnelling between branches is in the conductivity, and is left out of the shares of the heat and of the medians.", "An element's sites are numbered in the order in which the structure lists them.", "Wavevectors q are in the reciprocal axes of the conventional cell.", "The remaining notes are on the crystal's structure and ground state.", "The gap of a halide in r²SCAN+rVV10 is typically 25 to 35% too narrow, by our tests."], "caution": "Some of these results are doubtful; see the notes after them.", "structure": {"cell": {"a": 14.21, "b": 6.067, "c": 5.247, "beta": 108.76}, "sites": [["Zn", "2a", 0, 0, 0], ["Zn", "4h", 0, 0.257, 0.5], ["In", "4i", 0.3077, 0, 0.8385], ["F", "4i", 0.0761, 0, 0.399], ["F", "4i", 0.4137, 0, 0.5643], ["F", "8j", 0.0788, 0.2413, 0.8953]], "relaxed_in": "r²SCAN+rVV10", "starting_structure": "a calculated one from the Alexandria database"}, "values": {"conductivity_W_per_m_K": 1.6, "conductivity_by_axis_W_per_m_K": {"a": null, "b": null, "c": 2.2}, "principal_conductivities_W_per_m_K": [null, null, 2.2], "isotopically_pure_conductivity_W_per_m_K": 1.6, "conductivity_in_100_nm_grains_W_per_m_K": 1.3, "frequency_below_which_heat_is_carried_in_100_nm_grains_cm-1": {"50%": 32, "90%": 182}, "percent_of_heat_by_the_lowest_three_branches_in_100_nm_grains": 66, "lattice_thermal_diffusivity_mm2_per_s": 0.72, "isochoric_heat_capacity_MJ_per_m3_K": 2.25, "heat_carriers": {"median_free_path_nm": 22, "median_speed_km_per_s": 1.7, "median_lifetime_ps": 12, "percent_of_heat_capacity_that_carries_half_the_heat": 0.72}, "frequency_below_which_heat_is_carried_cm-1": {"50%": 28, "90%": 147}, "percent_of_heat_by_frequency_cm-1": {"0 to 25": 45, "25 to 50": 30, "50 to 75": 6, "75 to 100": 4, "100 to 125": 3, "125 to 150": 4, "150 to 175": 2, "175 to 200": 1, "200 to 225": 1, "225 to 250": 1, "over 250": 4}, "percent_of_heat_by_branch": {"1": 16, "2": 27, "3": 31, "4": 4, "5": 1, "6": 1, "7 to 39": 20}, "modes_that_carry_the_most_heat": [{"branch": 3, "at": "q = (0, 0, 1/11)", "equivalent_wavevectors": 2, "frequency_cm-1": 21, "speed_km_per_s": 3.5, "lifetime_ps": 33, "percent_of_heat": 3.3}, {"branch": 3, "at": "q = (1/3, 1/9, 0)", "equivalent_wavevectors": 4, "frequency_cm-1": 25, "speed_km_per_s": 3.0, "lifetime_ps": 22, "percent_of_heat": 3.3}, {"branch": 3, "at": "q = (0, 1/9, 1/11)", "equivalent_wavevectors": 4, "frequency_cm-1": 30, "speed_km_per_s": 3.3, "lifetime_ps": 19, "percent_of_heat": 3.0}, {"branch": 3, "at": "q = (1/3, 0, −1/11)", "equivalent_wavevectors": 2, "frequency_cm-1": 23, "speed_km_per_s": 3.2, "lifetime_ps": 28, "percent_of_heat": 2.9}, {"branch": 3, "at": "q = (1/3, 1/9, −1/11)", "equivalent_wavevectors": 4, "frequency_cm-1": 31, "speed_km_per_s": 3.1, "lifetime_ps": 18, "percent_of_heat": 2.9}, {"branch": 3, "at": "q = (0, 1/9, 0)", "equivalent_wavevectors": 2, "frequency_cm-1": 23, "speed_km_per_s": 3.5, "lifetime_ps": 27, "percent_of_heat": 2.8}, {"branch": 2, "at": "q = (0, 1/9, 0)", "equivalent_wavevectors": 2, "frequency_cm-1": 11, "speed_km_per_s": 1.8, "lifetime_ps": 77, "percent_of_heat": 2.1}, {"branch": 1, "at": "q = (1/3, 1/9, 0)", "equivalent_wavevectors": 4, "frequency_cm-1": 13, "speed_km_per_s": 1.6, "lifetime_ps": 36, "percent_of_heat": 1.6}], "heat_capacity_weighted_anharmonic_linewidth_percent_of_frequency": 5.7, "cubic_forces_at_classical_thermal_displacements_percent_of_harmonic": 27, "four_phonon_percent_of_heat_carrying_phonons_scattering": 12, "tunnelling_percent_of_conductivity": 19}, "ground_state": {"method": "r²SCAN+rVV10", "program": "dft", "energy_above_hull_meV_per_atom": 62, "magnetic_order": "none"}, "notes_on_the_results": {"notes": ["The direction of the lowest principal value lies 2° from the normal to b and c.", "The lowest value by direction isn't settled, since much of it is tunnelling between modes, which this method overestimates across weakly bound layers or chains. So only the highest counts as a value.", "The conductivity would be 12% higher without four-phonon scattering, and 2% lower in the relaxation-time approximation.", "Our own correction for the longest sound waves, which phono3py's mesh samples poorly, gives 12% of the conductivity.", "The grains' walls are taken to scatter every phonon. The conductivity in grains includes 0.31 W/(m K) of tunnelling, which was calculated again with the walls' scattering added to the modes' widths.", "Tunnelling isn't calculated again for the mean values without four-phonon scattering and with one isotope of each element, but is held at 0.31 W/(m K).", "By the fitted force constants, the lowest optical mode at Γ is 50 cm⁻¹, with 69% of its kinetic energy on In and 22% on Zn (22% on Zn2); and the lowest mode of the waves that double the cell, at the zone-boundary point q = (1, 0, 0), is 10 cm⁻¹, moving the atoms mostly along b, with 36% of its kinetic energy on In, 36% on Zn (24% on Zn2 and 12% on Zn1) and 28% on F (13% on F3). Under 40 cm⁻¹ the fit can be off by tens of cm⁻¹, and can hide a weak instability. A mode can be low because its atoms are heavy, so these shares needn't show which atom is held most loosely.", "At 300 K its phonons are strongly damped. Heat then also shifts their frequencies, which is left out, and can change the value by a third or more.", "In its harmonic spectrum, by frozen waves, a mode at Γ or on the zone's boundary is too soft, beside the calculation's noise, to be sure of its frequency or that it's real."]}, "run_times": {"this_property": ["Drawing of randomly displaced supercells: 2 s on 4 vCPUs (AMD EPYC).", "r²SCAN+rVV10 single point, 94 runs: from 6 s (52 atoms, 4 k-points) to 20 s (65 atoms, 2×2×2 k-mesh) on 16 vCPUs, summing to 16 min.", "r²SCAN+rVV10 single point, 18 runs: from 11 s (39 atoms, 4 k-points) to 18 s (65 atoms, 2 k-points) on 4 vCPUs (AMD EPYC), summing to 4.2 min.", "r²SCAN DFPT permittivity and Born charges with their ground state (13 atoms, 48 k-points, further k-points of its own for the field's response): 21 s on 16 vCPUs (AMD EPYC).", "phono3py and FourPhonon, phonon Boltzmann transport with three-phonon scattering and randomly sampled four-phonon processes, after a fit of force constants to given forces (13 atoms, 594 three-phonon q-points): 5.8 min on 16 vCPUs (AMD EPYC).", "Together these used 6.1 vCPU-hours."]}}